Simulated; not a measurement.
{"material": "amorphous Si₇₀N₁₃O₉H₈ at 2.172 g/cm³", "nominal_atomic_percent": {"H": 8.0, "N": 13.0, "O": 9.0, "Si": 70.0}, "how_its_cells_were_made": "Learned potentials (NEPs) cooled 6 melts of about 105 atoms (starting temperature 3100 to 3500 K) at 6.9 to 31 K/ps, at the stated density. Of several coolings of each, the amorphous one of lowest energy was annealed by the learned potential PET-MAD. The amorphous ones were 6 from NEP89. VASP, in r²SCAN+rVV10 without spin, then relaxed each glass's atoms at 0 K. Springs hindered gas molecules from forming while it was hot, and O from bonding to C or H. The density is an input. So fast a quench leaves far more dangling bonds than a real film has, and the composition may really crystallise or unmix.", "cell": "Number 6 of 6. One cell's values scatter about the glass's.", "atoms_in_the_cell": {"H": 8, "N": 14, "O": 10, "Si": 74}, "structure": {"method": "A learned potential's quench, last relaxed in r²SCAN+rVV10 by our DFT code.", "cubic_cell_side_angstrom": 12.314, "positions_angstrom": {"H": [[0.02, 2.5, 8.27], [10.01, 2.79, 8.86], [11.95, 2.86, 10.84], [10.09, 7.71, 9.56], [10.42, 5.24, 7.54], [1.88, 1.24, 9.77], [10.96, 5.71, 10.56], [1.25, 3.36, 0.21]], "N": [[11.19, 9.21, 0.44], [10.33, 8.67, 9.78], [9.11, 1.19, 2.61], [1.32, 10.26, 11.99], [9.47, 10.7, 2.65], [9.07, 10.62, 11.74], [9.74, 0.26, 5.11], [11.27, 11.92, 0.18], [8.94, 1.28, 12.27], [11.34, 2.25, 1.04], [1.43, 0.5, 1.03], [11.65, 10.88, 10.05], [8.97, 3.71, 1.74], [11.65, 0.16, 2.88]], "O": [[2.08, 3.66, 7.56], [5.46, 5.46, 7.62], [5.45, 3.72, 9.51], [7.62, 5.22, 9.72], [7.54, 2.93, 8.13], [0.73, 5.92, 8.17], [2.72, 6.36, 6.96], [3.23, 5.17, 9.23], [7.63, 2.91, 10.77], [5.28, 6.23, 10.25]], "Si": [[5.23, 2.11, 5.6], [9.31, 8.76, 5.71], [7.34, 1.54, 11.64], [8.32, 8.12, 1.92], [4.83, 5.17, 9.11], [0.69, 12.04, 3.87], [1.92, 7.46, 1.2], [9.33, 5.29, 1.11], [3.71, 3.76, 4.65], [12.03, 3.36, 5.24], [0.09, 11.94, 6.11], [10.94, 1.34, 5.92], [0.32, 8.36, 5.55], [5.5, 9.31, 6.11], [4.1, 10.67, 1.27], [1.49, 8.62, 9.28], [2.29, 11.31, 6.34], [4.56, 9.31, 11.79], [10.73, 7.03, 4.93], [2.22, 8.78, 11.57], [2.72, 6.04, 4.13], [2.31, 11.66, 0.01], [10.47, 4.97, 6.07], [1.38, 7.3, 7.38], [7.09, 3.68, 9.49], [5.79, 0.46, 4.05], [5.82, 10.14, 10.08], [8.66, 11.59, 8.52], [4.72, 0.31, 8.72], [6.53, 5.83, 6.38], [11.25, 9.91, 6.7], [8.26, 4.31, 5.44], [9.78, 12.25, 11.64], [7.28, 8.44, 9.4], [8.33, 0.04, 6.2], [11.94, 10.49, 11.79], [6.79, 10.94, 4.97], [2.78, 0.09, 10.07], [7.34, 8.05, 6.97], [11.66, 9.47, 9.02], [7.42, 1.58, 2.87], [10.25, 6.86, 2.63], [9.99, 12.24, 3.35], [7.28, 6.39, 0.68], [6.89, 6.47, 10.58], [7.43, 2.37, 6.57], [5.9, 2.18, 1.09], [2.32, 1.03, 2.48], [12.11, 3.39, 12.23], [11.19, 5.6, 12.04], [10.65, 12.28, 9.55], [2.42, 10.59, 8.55], [11.8, 7.62, 1.01], [3.52, 0.99, 6.75], [8.37, 9.73, 3.67], [2.18, 5.18, 8.01], [3.08, 9.03, 2.68], [6.81, 12.31, 9.85], [7.74, 3.83, 3.06], [3.36, 5.5, 1.85], [4.65, 10.3, 8.09], [9.6, 9.82, 0.99], [2.02, 2.85, 6.13], [5.31, 5.87, 4.29], [4.58, 0.47, 2.08], [4.23, 7.95, 4.42], [2.49, 3.42, 2.65], [0.69, 4.67, 3.52], [10.99, 1.85, 8.24], [1.69, 9.93, 4.33], [12.04, 0.66, 1.26], [5.9, 5.03, 2.12], [9.63, 2.18, 1.31], [9.01, 9.75, 10.15]]}}, "density": {"method": "It's an input.", "g_per_cm3": 2.17}, "pressure": {"method": "The static pressure at that density, in r²SCAN+rVV10 by our DFT code.", "known_error": "It was within 1.5 GPa of VASP's in 19 films. It depends on the quench, and isn't a prediction of a deposited film's stress.", "gpa": -1.8}, "thermal_conductivity": {"method": "Calculated by the harmonic theory of Allen and Feldman, in r²SCAN+rVV10 without spin, by our plane-wave PAW DFT code. That relaxed the cell's atoms again at its volume, to 0.003 eV/Å, and found its force constants by perturbation theory, at 500 eV and the k-point (¼, ¼, ¼). They were interpolated to 4×4×4 wavevectors. The long-ranged forces of the Born charges are left out in this cell, where the filled and empty levels at that k-point, which may be a defect's, lie within 0.5 eV, and the levels there are smeared by 0.05 eV. A mode's diffusivity sums its couplings to the others by the heat flux, and we gave that sum's delta function a Gaussian's standard deviation of 1.2 meV, which is four spacings of the lower half of the modes. The modes have Bose–Einstein statistics, and the structure is frozen at every temperature. Anharmonicity, the long free paths of sound waves, any electrons' heat and a film's interfaces are left out.", "known_error": "It failed its check, and can read far too low. For 17 films of silicon nitride, silicon and carbon at room temperature, it gave a median 0.7 of the measured value, and 0.4 to 1.0 for eight in ten. It told them apart no better than one constant does. Hydrogenated silicon came out at a third of the measured value, and a bulk diamond-like carbon at under a tenth. Three carbon films read 0.8 to 1.5 at room temperature, and 0.4 to 0.9 at 100 K.", "at_300_k_w_per_m_k": 0.583, "along_x_y_and_z_at_300_k_w_per_m_k": [0.535, 0.598, 0.617], "by_temperature_w_per_m_k": {"100 K": 0.34, "150 K": 0.452, "200 K": 0.518, "250 K": 0.558, "300 K": 0.583, "400 K": 0.612, "500 K": 0.626, "600 K": 0.635}}, "run_times": ["r²SCAN+rVV10 relaxation, perturbation theory and Allen–Feldman sums in our DFT code (106 atoms): 1,543 s on 16 vCPUs (AMD EPYC)."]}